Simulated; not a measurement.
{"formula": "Sr3Pd2P4", "space_group": "C2/m", "property": "relaxed structure and formation energy", "method": {"name": "r²SCAN", "program": "dft", "known_error": "On compounds other than oxides and halides in our tests, it missed measured formation enthalpies by 0.06 eV per atom and volumes by 1.6% on average. Its competing phases and elements may have used any of our builds. Put on one zero, their energies agreed within 0.13 meV per atom in nine of ten, but about one magnetic run in fifty ended in another state."}, "notes": ["A learned potential took the relaxation's first steps, and DFT finished it. No distortion of lower symmetry was looked for, except any that an order of spins or orbitals brings, so the crystal may be unstable against one.", "The hull is built from a list of measured and predicted phases of these elements, in the same method. Most of those were relaxed by a learned potential and then loosely by DFT, which in a few left the potential's cell as it was.", "In our tests the cohesive energies of 22 transition metals missed by 0.4 eV per atom on average, and a compound carries its elements' errors in proportion.", "The states at the Fermi level are averaged over about 0.1 eV.", "A label such as Sr1 counts that element's sites, in the structure's order.", "The formation energy is relative to fcc Sr (ferromagnetic in r²SCAN, unlike the real metal; the moments lower that metal by about 8 meV per Sr atom), fcc Pd (ferromagnetic in r²SCAN, unlike the real metal; the moments lower that metal by about 10 meV per Pd atom) and black P (measured enthalpies usually start from red P or else from white P, which lies higher).", "Our list of phases has no other structure of this formula, so none was compared."], "values": {"formation_energy_eV_per_atom": -1.087, "energy_above_hull_meV_per_atom": 0, "cohesive_energy_eV_per_atom": 4.1, "band_gap_eV": 0.0, "states_at_fermi_level_per_eV_per_atom": 0.35, "unenhanced_sommerfeld_coefficient_mJ_per_K2_per_mol_of_atoms": 0.82, "density_g_per_cm3": 5.13, "volume_Å3_per_atom": 21.55, "magnetic_order": "none", "dimensions_of_bonding": 3, "is_polar": false, "nearest_neighbours_Å": {"P–P": 2.26, "Pd–P": 2.35, "Sr–P": 3.19}, "neighbours": {"Sr1": "8 P (2 at 3.21, 2 at 3.23 and 4 at 3.25 Å) and 4 Pd at 3.25 Å", "Sr2": "8 P at 3.19 to 3.27 Å and 4 Pd (1 at 3.21, 1 at 3.22 and 2 at 3.26 Å)", "Pd": "3 P (1 at 2.35 and 2 at 2.42 Å) [PdP₃ trigonal plane]", "P1": "1 P at 2.26 Å, 2 Pd at 2.42 Å and 6 Sr at 3.22 to 3.27 Å", "P2": "1 Pd at 2.35 Å, 2 P at 2.39 Å and 6 Sr at 3.19 to 3.26 Å"}, "lowest_mixture_of_other_formulas": [{"formula": "Sr3Pd4P4", "space_group": "Pmmm", "share_of_atoms": 0.611, "formation_energy_eV_per_atom": -1.043, "structure_is_from": "OQMD"}, {"formula": "Sr3P4", "space_group": "Fdd2", "share_of_atoms": 0.389, "formation_energy_eV_per_atom": -1.147, "structure_is_from": "the Materials Project"}], "energy_above_that_mixture_meV_per_atom": -3}, "structure": {"cell": {"a": 11.267, "b": 4.184, "c": 8.284, "beta": 96.72}, "sites": [["Sr", "2a", 0, 0, 0], ["Sr", "4i", 0.3349, 0, 0.3321], ["Pd", "4i", 0.388, 0, 0.7226], ["P", "4i", 0.0532, 0, 0.3922], ["P", "4i", 0.2777, 0, 0.9461]], "relaxed_in": "r²SCAN", "before_relaxation": {"source": "a calculated one from the Alexandria database", "space_group": "C2/m", "cell": {"a": 11.328, "b": 4.201, "c": 8.32, "beta": 96.69}, "sites": [["Sr", "2a", 0, 0, 0], ["Sr", "4i", 0.3347, 0, 0.3323], ["Pd", "4i", 0.3886, 0, 0.7221], ["P", "4i", 0.0527, 0, 0.3919], ["P", "4i", 0.2772, 0, 0.946]]}}, "notes_on_the_results": {"notes": ["Through its 8 P, Sr1 shares faces with 6 Sr, edges with 6 Sr and 4 Pd, and corners with 8 Sr and 2 Pd. Through its 8 P, Sr2 shares faces with 6 Sr, edges with 6 Sr and 4 Pd, and corners with 8 Sr and 5 Pd. Through its 3 P, Pd shares edges with 6 Sr, and corners with 6 Sr and 2 Pd (Pd–P–Pd 119°).", "The relaxed crystal is itself among the listed phases, one from Alexandria.", "No lower state came from starting with parallel or opposed spins."]}, "run_times": {"relaxation_and_ground_state": ["The learned potential PET-MAD, first guess at the structure, which DFT may not use (9 atoms): 13 s on 4 vCPUs (AMD EPYC).", "r²SCAN single point, 3 runs (9 atoms): from 12 s (48 k-points, spin-polarised) to 14 s (240 k-points, light settings) on 4 vCPUs (AMD EPYC), summing to 38 s.", "r²SCAN single point, 8 runs: from 8 s (9 atoms, 200 k-points, spin-polarised, light settings) to 15 s (18 atoms, 120 k-points, spin-polarised, light settings) on 16 vCPUs (AMD EPYC), summing to 89 s.", "r²SCAN relaxation, 2 runs (9 atoms, 5 steps): 11 s (200 k-points) and 17 s (480 k-points) on 16 vCPUs (AMD EPYC).", "r²SCAN single point with band energies (9 atoms, 240 k-points, bands at 347 k-points): 13 s on 16 vCPUs (AMD EPYC).", "Together these used 38 vCPU-minutes."]}}